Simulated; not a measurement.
{"formula": "SrAg2F4", "space_group": "C2/m", "property": "lattice thermal conductivity", "of": {"temperature_K": 300}, "method": {"name": "harmonic phonons by finite displacements in r²SCAN", "program": "Our DFT code for the forces and phonopy 4.13 for the interpolation, with our own scripts for the force constants and sums", "known_error": "In our tests of r²SCAN, 11 of 136 crystals with a measured structure had an imaginary mode, and in 7 crystals whose lowest mode was at 20i to 73i cm⁻¹, VASP's lay within 9 cm⁻¹ of it."}, "notes": ["Wavevectors q are in the reciprocal axes of the conventional cell.", "The remaining notes are on the crystal's structure and ground state.", "r²SCAN puts Cu's and Ag's filled d levels too high, so such a compound's gap is typically 1 to 2 eV too narrow, and can close."], "caution": "The crystal's structure or ground state is in some doubt; see the notes after the results.", "values": {"conductivity_W_per_m_K": null}, "structure": {"cell": {"a": 10.454, "b": 3.83, "c": 6.611, "beta": 107.09}, "sites": [["Ag", "4i", 0.362, 0, 0.4155], ["Sr", "2a", 0, 0, 0], ["F", "4i", 0.1254, 0, 0.3717], ["F", "4i", 0.3874, 0, 0.0918]], "relaxed_in": "r²SCAN", "starting_structure": "a calculated one from the Alexandria database"}, "ground_state": {"method": "r²SCAN", "program": "our DFT code", "energy_above_hull_meV_per_atom": 126, "magnetic_order": "none"}, "notes_on_the_results": {"notes": ["No conductivity was calculated, since the Boltzmann equation needs every phonon to be real.", "There are imaginary modes at 3 of the 6 wavevectors that were calculated. The lowest calculated mode is 23i cm⁻¹ at q = (1, 0, 1/2). It has 47% of its kinetic energy on Sr, 33% on Ag and 20% on F. Sr moves furthest. So the crystal would probably distort at 0 K, unless zero-point motion prevents it. Heat can make such a structure stable, which harmonic phonons can't show. The interpolation between the waves goes down to 36i cm⁻¹, which may be its own error.", "The remaining notes are on the crystal's structure and ground state.", "Started from a learned potential's guess instead, DFT relaxes the crystal into another form, with space group P-3m1 and 15.88 Å³ per atom, which is 49 meV per atom lower, and which the energy above the hull doesn't count."]}, "run_times": {"this_property": ["Our DFT code, r²SCAN single point, 17 runs (7 atoms, 192 k-points): 12 to 26 s each on 4 vCPUs (AMD EPYC), summing to 5.6 min.", "Our DFT code, r²SCAN single point, 48 runs (14 atoms, 96 k-points): 7 to 15 s each on 16 vCPUs, summing to 8.7 min.", "Our DFT code, r²SCAN DFPT permittivity and Born charges with their ground state (7 atoms, 120 k-points, further k-points of its own for the field's response): 16 s on 16 vCPUs (Intel Xeon).", "phonopy, phonon spectrum and thermal properties from given force constants (7 atoms): 2 s on 4 vCPUs (AMD EPYC).", "phonopy, phonon density of states from given force constants (7 atoms): 2 s on 4 vCPUs (AMD EPYC).", "Together these used 2.8 vCPU-hours."]}}